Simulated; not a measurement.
{"formula": "Zr3TiSb2P2", "space_group": "P3m1", "property": "electric field gradients and quadrupole couplings", "method": {"name": "r²SCAN", "program": "dft", "known_error": "In our tests on 74 crystals, 83 quadrupole couplings of various elements lay typically 10% from the measured ones, and within 25% four times in five, though small ones can be far off."}, "notes": ["The gradients are for atoms at rest. Vzz is the tensor's principal value of largest size. A coupling is the size of eQVzz/h, for the isotope's tabulated quadrupole moment Q (Stone, IAEA, INDC(NDS)-0833, 2021). A site's number counts its element's sites in the structure's order.", "Spin–orbit coupling is left out, which can move the gradients at and beside Sb. In our tests it moved some heavy elements' by next to nothing, and Bi's in Bi₂Se₃ by over half."], "structure": {"cell": {"a": 3.795, "c": 13.135}, "sites": [["Zr", "1a", 0, 0, 0], ["Zr", "1a", 0, 0, 0.3014], ["Zr", "1b", "1/3", "2/3", 0.5132], ["Ti", "1b", "1/3", "2/3", 0.8022], ["Sb", "1a", 0, 0, 0.6651], ["Sb", "1b", "1/3", "2/3", 0.1507], ["P", "1c", "2/3", "1/3", 0.4073], ["P", "1c", "2/3", "1/3", 0.8924]], "relaxed_in": "r²SCAN", "starting_structure": "a calculated one from the Open Quantum Materials Database"}, "values": {"sites": {"Zr1": {"Vzz_1e21_V_per_m2": -1.36, "asymmetry": 0.0, "isotope": "91Zr", "quadrupole_coupling_size_MHz": 5.79, "highest_NQR_line_MHz": 1.74}, "Zr2": {"Vzz_1e21_V_per_m2": -1.68, "asymmetry": 0.0, "isotope": "91Zr", "quadrupole_coupling_size_MHz": 7.16, "highest_NQR_line_MHz": 2.15}, "Zr3": {"Vzz_1e21_V_per_m2": -1.65, "asymmetry": 0.0, "isotope": "91Zr", "quadrupole_coupling_size_MHz": 7.01, "highest_NQR_line_MHz": 2.1}, "Ti": {"Vzz_1e21_V_per_m2": -1.31, "asymmetry": 0.0, "isotope": "49Ti", "quadrupole_coupling_size_MHz": 7.8, "highest_NQR_line_MHz": 1.67}, "Sb1": {"Vzz_1e21_V_per_m2": -6.09, "asymmetry": 0.0, "Vzz_axis": "along c", "isotope": "121Sb", "quadrupole_coupling_size_MHz": 79.9, "highest_NQR_line_MHz": 24.0}, "Sb2": {"Vzz_1e21_V_per_m2": -5.31, "asymmetry": 0.0, "Vzz_axis": "along c", "isotope": "121Sb", "quadrupole_coupling_size_MHz": 69.7, "highest_NQR_line_MHz": 20.9}, "P1": {"Vzz_1e21_V_per_m2": 0.53, "asymmetry": 0.0}, "P2": {"Vzz_1e21_V_per_m2": 0.7, "asymmetry": 0.0}}}, "ground_state": {"method": "r²SCAN", "program": "dft", "energy_above_hull_meV_per_atom": 8, "magnetic_order": "none"}, "notes_on_the_results": {"notes": ["By Löwdin's projections, Sb1's p orbital along the axis of Vzz holds 1.29 electrons, and the two across it 1.22 each on average; Sb2's p orbital along the axis of Vzz holds 1.29 electrons, and the two across it 1.22 each on average. These counts move charge from anions to cations, so they compare only between sites with like neighbours, and to about 0.03 electron. In our tests an imbalance of under 0.2 electron followed the gradient poorly.", "At Zr1, Zr2, Zr3, Ti, P1 and P2, a coarser mesh of k-points may change the gradient by up to a quarter, or by 0.04 × 10²¹ V/m² where it is small."]}, "run_times": {"this_property": ["r²SCAN single point with electric field gradients, 2 runs (8 atoms): 11 s (1,445 k-points) and 27 s (3,388 k-points) on 16 vCPUs (AMD EPYC).", "r²SCAN single point (8 atoms, 676 k-points): 32 s on 4 vCPUs (AMD EPYC).", "Together these used 12 vCPU-minutes."]}}